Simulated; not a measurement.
{"step": "MoCp(CO)2(NO)* → Mo(CO)2(NO)* + (Cp)*", "abbreviations": {"Cp": "cyclopentadienyl, C5H5"}, "face": "Mo(321)", "about": "Part of a network of reactions for the thermal atomic layer deposition of Mo on itself. The slab was cut from the crystal at rev-vdW-DF2's lattice (a = 3.149 Å), and is 8.2 Å thick, with its lowest 45% of atoms held. It has narrow (110) terraces, between close-packed steps. In rev-vdW-DF2's tests of this slab with Cl, CO and an adatom, a finer k-mesh than the energies' moved an energy of adsorption by up to 0.02 eV (0.9%), a wider cell (where the site was the same) by 0.010 eV (0.5%), and more held layers by 0.007 eV (0.4%), where the percentages are of those energies' mean size.", "method": "Plane-wave PAW DFT in our DFT code. rev-vdW-DF2 made the structures and vibrations, from starts that learned potentials proposed, and r²SCAN+rVV10, optB88-vdW and RPBE are single points on those structures. optB88-vdW is close kin to rev-vdW-DF2, so their agreement shows little, and RPBE has no dispersion, so it binds large fragments too weakly. A star marks what is adsorbed. Each fragment is alone in its cell on a clean face, where a film that grows is crowded and rough. Energies are electronic, with no zero-point energy unless they say so. The slab is Mo99, with its lowest 45 atoms held, in a cell of 1.67 nm² by 25 Å, with a dipole correction. Its k-mesh is 2×2 shifted for structures and 2×2 shifted for energies, which are extrapolated from a Gaussian smearing of 0.2 eV. Each energy had a search for lower electronic states. rev-vdW-DF2's also tested for a magnet, and the other methods have spin only where it found one. Wavenumbers are with the slab held still, so by the reduced mass the stretch of a bond to one of its atoms is too low, by up to about half where that atom is much the lighter. Reactants and products are each at their lowest found, and apart, from runs that aren't among those timed here. For a metal complex that any cycle doses, a whole silane, H2, O2, O3 and N2O, that is only among the forms in which it lands from the gas. Free molecules and solids were relaxed in rev-vdW-DF2 too, in cells and meshes of their own, and each method has one cutoff for them and the slab. Atoms count as bonded within 1.22 times the sum of their covalent radii plus 0.1 Å, and hollows of different stacking aren't told apart.", "search": "The learned potential PET-MAD began 64 scans, and refined the lowest. Another learned potential climbed from 32 copies of the lowest tops. DFT tried 2 of the lowest paths, and a lower one may exist. Moves between sites and conformers are taken to be faster than the step. One calculator jumped between all these structures, which is the likely cause of any warning on its trajectory's energy.", "known_errors": ["Against 15 barriers of small molecules on Ru, Rh, Ir and NiAl, derived from measurements (three are those of functionals that match molecular beams, one of them RPBE), the mean absolute error was 0.41 eV (46% of the mean size) in rev-vdW-DF2, 0.50 (55%) in r²SCAN+rVV10, 0.35 (39%) in optB88-vdW and 0.16 (18%) in RPBE. On average rev-vdW-DF2 put the 7 from the gas 0.56 eV (77%) too low, the 5 splittings on the surface 0.29 eV (31%) too low and the 3 recombinations 0.28 eV (22%) too high. In rev-vdW-DF2, 29 differences between them of over 0.2 eV (0.87 on average) were 58% off, and 86% had the right sign. So rev-vdW-DF2 missed our pass mark (0.2 eV and 25%, with differences under 50% off and 85% right in sign). RPBE met it. Trends between faces are barely tested. No measured case had a halogen, a precursor or a large ligand, or was on Mo or a silicide.", "In all 26 whole reactions that were checked against tabulated enthalpies (of metal halides, carbonyls and RuO₄), all four methods put the way from the gaseous precursor to the film too far uphill, by a mean 1.6 to 1.9 eV a molecule (47% to 57% of the mean size). Their spread doesn't show this error, and how it's shared among the steps is unknown.", "A random 162 steps were searched again on PET-MAD alone, about three times as hard and from another seed. In rev-vdW-DF2 its top was over 0.1 eV lower (about 14% of a typical barrier) in 24, and that much higher in 11. Only 10 of the lower ones were converged saddles that lead to the products, and those were at most 0.5 eV lower.", "As a test of the program alone, VASP made r²SCAN+rVV10 single points on the same structures for 1099 steps of smaller fragments without spin. Its barriers differed from our DFT code's by a mean 0.004 eV (0.6% of their mean size), and by at most 0.03."], "outcome": "On the lowest proposed path DFT couldn't converge this step's saddle, so the barrier is only an estimate, which may be too high or too low. The top is no stationary point: DFT relaxed it with its reacting coordinates held where PET-MAD's path was highest, and with springs on any other bond within the adsorbate that was about to part. Its distances from the slab were held too, as a first relaxation slid away from that point or was otherwise unsound. ", "reaction_energy_eV": {"rev-vdW-DF2": -0.75, "r²SCAN+rVV10": -0.93, "optB88-vdW": -0.64, "RPBE": -0.84, "range": "0.29 eV, 37% of their mean size (0.29 eV without RPBE)", "signs": "agree"}, "in_rev-vdW-DF2": {"apart": {"MoCp(CO)2(NO)*": "Mo to 5 Mo; C to 3 Mo; O to 2 Mo (×3); C to 4 Mo; N to 3 Mo", "Mo(CO)2(NO)*": "Mo to 6 Mo; C to 3 Mo; O to 2 Mo (×3); C to 4 Mo; N to 2 Mo", "(Cp)*": "C to 1 Mo (×4); C to 2 Mo"}, "at_the_top": {"bonds_to_the_slab_Å": {"Mo1–Mo(s)": [2.65, 2.72, 2.79, 3.2, 3.22], "C2–Mo(s)": [2.4], "C10–Mo(s)": [2.45, 2.5], "C12–Mo(s)": [2.15, 2.2, 2.44], "O13–Mo(s)": [2.15, 2.23], "C14–Mo(s)": [2.21, 2.29, 2.3, 2.31], "O15–Mo(s)": [2.19, 2.3, 2.34], "N16–Mo(s)": [2.06, 2.21, 2.26], "O17–Mo(s)": [2.05, 2.12]}, "own_bonds_Å": {"C2–C4": 1.42, "C4–C6": 1.42, "C6–C8": 1.41, "C2–C10": 1.45, "C8–C10": 1.44, "Mo1–C12": 2.13, "C12–O13": 1.4, "Mo1–C14": 2.05, "C14–O15": 1.4, "Mo1–N16": 2.01, "N16–O17": 1.65}, "bader_charge_e": -4.12, "bader_charges_e": {"Mo1": 1.01, "C2": -0.19, "C4": -0.05, "C6": -0.05, "C8": -0.14, "C10": -0.26, "C12": -0.36, "O13": -1.05, "C14": -0.45, "O15": -1.08, "N16": -0.92, "O17": -0.79}, "work_function_eV": {"clean": 4.46, "with_it": 4.33}, "d_band_centre_of_the_bonded_atoms_when_clean_eV": -0.18, "largest_move_of_a_slab_atom_Å": 0.25, "wavenumbers_cm-1": "588i 35i 48 64 101 119 142 154 178 195 247 249 256 280 297 309 322 361 372 420 463 466 496 528 560 568 580 701 721 767 777 807 818 836 864 882 964 977 1038 1045 1085 1218 1295 1317 1391 1408 2853 3084 3090 3116 3132"}}, "notes": ["Whatever has over nine atoms other than H is in a wider cell than the rest. Each energy is taken against its own cell's clean slab.", "Past the top further bonds part, to give MoN(CO)2* + (Cp)* + O*, so the path doesn't end at the equation's products, and any backward rate follows only from detailed balance."], "doubts": ["Some of these results are doubtful; see the notes after them."], "notes_on_the_results": {"doubts": ["On PET-MAD the molecule broke as it landed in 11 of 64 tries, so it probably also has a faster way to split than this one."]}, "run_times": ["a search for a fragment's poses with the learned potential PET-MAD (116 atoms): 891 s on 16 vCPUs (AMD EPYC).", "a search for a step's saddles with the learned potential PET-MAD (116 atoms): 4,855 s on 16 vCPUs (AMD EPYC).", "rev-vdW-DF2 search for a saddle and its ends in our DFT code, with the learned potential PET-MAD choosing the steps (116 atoms): 6,644 s on 16 vCPUs (AMD EPYC).", "rev-vdW-DF2 relaxation of a slab in our DFT code (99 atoms): 82 s on 16 vCPUs (AMD EPYC).", "rev-vdW-DF2 single point on a slab in our DFT code, with a search for lower electronic states, 3 runs (99 to 116 atoms): 57 to 800 s each on 16 vCPUs (AMD EPYC).", "r²SCAN+rVV10 single point on a slab in our DFT code, with a search for lower electronic states, 2 runs (99 to 116 atoms): 197 to 312 s each on 16 vCPUs (AMD EPYC).", "optB88-vdW single point on a slab in our DFT code, with a search for lower electronic states, 2 runs (99 to 116 atoms): 90 to 105 s each on 16 vCPUs (AMD EPYC).", "RPBE single point on a slab in our DFT code, with a search for lower electronic states, 2 runs (99 to 116 atoms): 51 to 70 s each on 16 vCPUs (AMD EPYC).", "searches for saddles and their ends with a learned potential, and not DFT (116 atoms): 37 s on one shared H100.", "rev-vdW-DF2 relaxation of a held top in our DFT code, with the learned potential PET-MAD choosing the steps (116 atoms): 142 s on 16 vCPUs (AMD EPYC).", "rev-vdW-DF2 force constants of an adsorbate by finite differences in our DFT code, 3 runs (116 atoms): 1,259 to 2,360 s each on 16 vCPUs (AMD EPYC, Intel Xeon)."]}